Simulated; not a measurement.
{"formula": "Y4C2Te", "space_group": "Cmcm", "property": "relaxed structure and formation energy", "method": {"name": "r²SCAN", "program": "dft", "known_error": "On alloys and other crystals with few anions or none in our tests, it missed measured formation enthalpies by 0.05 eV per atom and volumes by 1.5% on average. Its competing phases and elements may have used any of our builds. Put on one zero, their energies agreed within 0.13 meV per atom in nine of ten, but about one magnetic run in fifty ended in another state."}, "notes": ["A learned potential took the relaxation's first steps, and DFT finished it. No distortion of lower symmetry was looked for, except any that an order of spins or orbitals brings, so the crystal may be unstable against one.", "The values with spin–orbit coupling rest on a further run, with no atom moved and the spins started along c. All the others leave it out.", "The hull is built from a list of measured and predicted phases of these elements, in the same method. Most of those were relaxed by a learned potential and then loosely by DFT, which in a few left the potential's cell as it was.", "In our tests the cohesive energies of 22 transition metals missed by 0.4 eV per atom on average, and a compound carries its elements' errors in proportion.", "The states at the Fermi level are averaged over about 0.1 eV.", "A label such as Y1 counts that element's sites, in the structure's order.", "The formation energy is relative to hcp Y (ferromagnetic in r²SCAN, unlike the real metal; the moments lower that metal by about 40 meV per Y atom), graphite and trigonal Te.", "Our list of phases has no other structure of this formula, so none was compared.", "r²SCAN can give a metal moments that are too large, or that the real one lacks, and can choose the wrong order."], "structure": {"cell": {"a": 3.814, "b": 12.4, "c": 12.799}, "sites": [["Y", "4a", 0, 0, 0], ["Y", "4c", 0, 0.4185, 0.25], ["Y", "8f", 0, 0.257, 0.6023], ["C", "8f", 0, 0.3641, 0.0604], ["Te", "4c", 0, 0.109, 0.25]], "relaxed_in": "r²SCAN", "before_relaxation": {"source": "a calculated one from the Alexandria database", "space_group": "Cmcm", "cell": {"a": 3.819, "b": 12.399, "c": 12.849}, "sites": [["Y", "4a", 0, 0, 0], ["Y", "4c", 0, 0.4172, 0.25], ["Y", "8f", 0, 0.2578, 0.6023], ["C", "8f", 0, 0.3645, 0.0598], ["Te", "4c", 0, 0.1092, 0.25]]}}, "values": {"formation_energy_eV_per_atom": -0.784, "energy_above_hull_meV_per_atom": 26, "cohesive_energy_eV_per_atom": 5.64, "band_gap_eV": 0.0, "states_at_fermi_level_per_eV_per_atom": 0.35, "unenhanced_sommerfeld_coefficient_mJ_per_K2_per_mol_of_atoms": 0.83, "density_g_per_cm3": 5.57, "volume_Å3_per_atom": 21.62, "magnetic_order": "antiferromagnetic", "kind_of_order_is_decided_in_this_method": true, "net_moment_μB_per_formula_unit": 0.0, "formation_energy_with_spin_orbit_eV_per_atom": -0.782, "band_gap_with_spin_orbit_eV": 0.0, "states_at_fermi_level_with_spin_orbit_per_eV_per_atom": 0.35, "dimensions_of_bonding": 3, "is_polar": false, "nearest_neighbours_Å": {"Y–C": 2.47, "Y–Te": 3.04}, "neighbours": {"Y1": "4 C at 2.66 Å, 2 Y at 3.45 Å and 2 Te at 3.47 Å [YC₄Te₂ octahedron]", "Y2": "2 C at 2.52 Å (149° apart), 2 Te at 3.04 Å and 4 Y at 3.46 Å [1 more Te at 3.84 Å]", "Y3": "3 C (1 at 2.47 and 2 at 2.49 Å), 2 Te at 3.16 Å and 5 Y (2 at 3.24, 1 at 3.45 and 2 at 3.46 Å)", "C": "6 Y at 2.47 to 2.66 Å", "Te": "8 Y (2 at 3.04, 4 at 3.16 and 2 at 3.47 Å)"}, "lowest_mixture_of_other_formulas": [{"formula": "Y6C3Te2", "space_group": "C2/m", "share_of_atoms": 0.786, "formation_energy_eV_per_atom": -0.917, "structure_is_from": "Alexandria"}, {"formula": "Y2C", "space_group": "R-3m", "share_of_atoms": 0.214, "formation_energy_eV_per_atom": -0.418, "structure_is_from": "the Materials Project"}], "energy_above_that_mixture_meV_per_atom": 26}, "notes_on_the_results": {"notes": ["Through its 4 C and 2 Te, Y1 shares edges with 12 Y, and corners with 10 Y (Y–C/Te–Y 134 to 175°). Through its 2 C and 2 Te, Y2 shares edges with 6 Y, and corners with 12 Y (Y–C/Te–Y 78 to 163°). Through its 3 C and 2 Te, Y3 shares edges with 9 Y, and corners with 11 Y (Y–C/Te–Y 87 to 175°)."]}, "run_times": {"relaxation_and_ground_state": ["The learned potential PET-MAD, first guess at the structure, which DFT may not use (14 atoms): 11 s on 4 vCPUs (Intel Xeon).", "r²SCAN single point, 2 runs (14 atoms): 17 s (40 k-points, spin-polarised) and 17 s (180 k-points, light settings) on 4 vCPUs (AMD EPYC).", "r²SCAN single point, 10 runs: from 9 s (14 atoms, 180 k-points, spin-polarised, light settings) to 73 s (28 atoms, 90 k-points, spin-polarised, light settings) on 16 vCPUs (AMD EPYC), summing to 4.9 min.", "r²SCAN relaxation, 3 runs: from 14 s (14 atoms, 180 k-points, 5 steps) to 49 s (28 atoms, 90 k-points, spin-polarised, 5 steps) on 16 vCPUs (AMD EPYC), summing to 93 s.", "r²SCAN single point with band energies (28 atoms, 162 k-points, bands at 94 k-points, spin-polarised): 1.9 min on 16 vCPUs (AMD EPYC).", "r²SCAN single point with density of states (28 atoms, 32 k-points, 256-point k-mesh for the density of states, spin-polarised): 50 s on 16 vCPUs (AMD EPYC).", "r²SCAN+SOC single point with density of states (28 atoms, 32 k-points, 256-point k-mesh for the density of states): 2.2 min on 16 vCPUs (AMD EPYC).", "Together these used 3.1 vCPU-hours."]}}